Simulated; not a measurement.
{"formula": "Mn3NiRh4", "space_group": "Pmmm", "property": "electric field gradients and quadrupole couplings", "method": {"name": "r²SCAN", "program": "our DFT code", "known_error": "In our tests on 74 crystals, none a known magnet or with a U, 83 quadrupole couplings lay typically 10% from the measured ones, but small ones can be far off, and in four salts with nearly degenerate d orbitals Fe's Mössbauer splittings were mostly 1.6 to 3 times too large."}, "notes": ["The gradients are for atoms at rest. Vzz is the tensor's principal value of largest size. A coupling is the size of eQVzz/h, for the isotope's tabulated quadrupole moment Q (Stone, IAEA, INDC(NDS)-0833, 2021). A site's number counts its element's sites in the structure's order.", "The gradient at Ni is less sure than the known error says. In our repeats of gradients over 0.3 × 10²¹ V/m² that passed our other checks, our DFT code's and VASP's sizes differed by over a quarter at 17 of 48 sites of Ni and 12 of 44 of Ir, against 4% of all others.", "The gradients are those of the magnetic state, whose order, uneven filling of the orbitals or slight distortion can give a site a gradient or an asymmetry that the structure's symmetry forbids. Where it makes a site's atoms differ, the largest is given. An NQR line leaves out the hyperfine field of that order, which would split it.", "The remaining notes are on the crystal's structure and ground state.", "A non-collinear magnetic order, of which none was calculated, may be lower.", "r²SCAN can give a metal moments that are too large, or that the real one lacks, and can choose the wrong order.", "r²SCAN's large moments on Mn made several metals' volumes over 5% too large in our tests."], "caution": "Some of these results are doubtful; see the notes after them.", "structure": {"cell": {"a": 3.561, "b": 3.854, "c": 7.726}, "sites": [["Mn", "1a", 0, 0, 0], ["Mn", "2r", 0, 0.5, 0.258], ["Ni", "1c", 0, 0, 0.5], ["Rh", "1f", 0.5, 0.5, 0], ["Rh", "1h", 0.5, 0.5, 0.5], ["Rh", "2s", 0.5, 0, 0.2535]], "relaxed_in": "r²SCAN", "starting_structure": "a calculated one from the Alexandria database"}, "values": {"sites": {"Mn1": {"Vzz_1e21_V_per_m2": 1.07, "asymmetry": 0.7, "Vzz_axis": "along b", "isotope": "55Mn", "quadrupole_coupling_size_MHz": 8.56, "highest_NQR_line_MHz": 2.38}, "Mn2": {"Vzz_1e21_V_per_m2": -0.65, "asymmetry": 0.04, "Vzz_axis": "along a", "isotope": "55Mn", "quadrupole_coupling_size_MHz": 5.15, "highest_NQR_line_MHz": 1.55}, "Ni": {"Vzz_1e21_V_per_m2": -0.66, "asymmetry": 0.87, "isotope": "61Ni", "quadrupole_coupling_size_MHz": 2.59, "highest_NQR_line_MHz": 1.45}, "Rh1": {"Vzz_1e21_V_per_m2": -3.48, "asymmetry": 0.97}, "Rh2": {"Vzz_1e21_V_per_m2": -3.25, "asymmetry": 0.61}, "Rh3": {"Vzz_1e21_V_per_m2": 1.88, "asymmetry": 0.7}}}, "ground_state": {"method": "r²SCAN", "program": "our DFT code", "energy_above_hull_meV_per_atom": 15, "magnetic_order": "ferrimagnetic", "kind_of_order_is_decided_in_this_method": false}, "notes_on_the_results": {"notes": ["By Löwdin's projections, Mn1's d orbitals hold 5.51 electrons, and dxy + dx²−y² − (dxz + dyz)/2 − dz² is +0.03, with z along the axis of Vzz; Mn2's d orbitals hold 5.54 electrons, and dxy + dx²−y² − (dxz + dyz)/2 − dz² is +0.01, with z along the axis of Vzz. These counts move charge from anions to cations, so they compare only between sites with like neighbours, and to about 0.03 electron. A positive imbalance makes Vzz more positive, but uneven p orbitals, which aren't counted, often outweigh it.", "At Ni, Rh1, Rh2 and Rh3, a coarser mesh of k-points may change the gradient by up to a quarter, or by 0.04 × 10²¹ V/m² where it is small.", "Where the asymmetry is near 1, Vzz's sign and axis say little.", "The remaining notes are on the crystal's structure and ground state.", "The magnetic order is undecided, since the lowest states are too close to rank with confidence."]}, "run_times": {"this_property": ["Our DFT code, r²SCAN single point with electric field gradients, 2 runs (8 atoms, spin-polarised): 2.0 min (1,716 k-points) and 3.9 min (3,808 k-points) on 16 vCPUs (Intel Xeon).", "Our DFT code, r²SCAN single point (8 atoms, 768 k-points, spin-polarised): 64 s on 16 vCPUs (Intel Xeon).", "Together these used 1.8 vCPU-hours."]}}